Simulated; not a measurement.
{"formula": "TiNi2Pd3", "space_group": "Cmmm", "property": "magnetic ground state among collinear orders", "method": {"name": "r²SCAN", "program": "dft", "known_error": "On metals of V to Ni other than oxides and halides in our tests, it told rightly whether a magnet has a net moment or is an antiferromagnet in 82 of 96, made strong magnets' net moments 14% too large on average, and gave moments to 13 of 22 that have no magnetic order. Its competing phases and elements may have used any of our builds. Put on one zero, their energies agreed within 0.13 meV per atom in nine of ten, but about one magnetic run in fifty ended in another state."}, "notes": ["The moments are spins alone, and a site's is that within a sphere whose radius is about 0.4 of its atom's shortest bond.", "A label such as Pd1 counts that element's sites, in the structure's order.", "Moments that are too large can reverse the polarisation's sign, as they do in iron.", "In our tests r²SCAN made most magnetic metals' net moments too large, a few by over half. A weak moment can be several times too large, and even a large one may not be real."], "caution": "Some of these results are doubtful; see the notes after them.", "structure": {"cell": {"a": 3.839, "b": 11.417, "c": 3.682}, "sites": [["Ti", "2a", 0, 0, 0], ["Ni", "4i", 0, 0.3368, 0], ["Pd", "2c", 0.5, 0, 0.5], ["Pd", "4j", 0, 0.1687, 0.5]], "relaxed_in": "r²SCAN", "starting_structure": "a calculated one from the Alexandria database"}, "values": {"magnetic_order": "ferromagnetic", "kind_of_order_is_decided_in_this_method": false, "net_moment_μB_per_formula_unit": 0.93, "magnetisation_T": 0.13, "site_moments_μB": {"Ti": -0.14, "Ni": 0.51, "Pd1": 0.06, "Pd2": 0.06}, "spin_polarisation_at_fermi_level_percent": -35, "list_of_orders": [{"order": "parallel spins", "energy_meV_per_magnetic_atom": 0}, {"order": "spins opposed in half of the Ni–Ni pairs at 2.76 Å, all at 3.68 Å and all at 3.73 Å", "energy_meV_per_magnetic_atom": 1.6}, {"order": "spins opposed in none of the Ni–Ni pairs at 2.76 Å, none at 3.68 Å and all at 3.73 Å (0.4 μB on Ni)", "energy_meV_per_magnetic_atom": 3.8}, {"order": "spins opposed in half of the Ni–Ni pairs at 2.76 Å, half at 3.68 Å and none at 3.73 Å (0.2 μB on Ni)", "energy_meV_per_magnetic_atom": 8.5}, {"order": "spins opposed in all of the Ni–Ni pairs at 2.76 Å, all at 3.68 Å and all at 3.73 Å (0.2 μB on Ni)", "energy_meV_per_magnetic_atom": 10.0}]}, "ground_state": {"method": "r²SCAN", "program": "dft", "energy_above_hull_meV_per_atom": 95}, "notes_on_the_results": {"notes": ["By their coarse meshes of k-points, the list's energies can be several meV off.", "The polarisation is averaged over about 0.1 eV, and is negative since it favours the minority spin.", "The magnetic order is undecided, since the lowest states are too close to rank with confidence. One of them has opposed spins and no net moment, and the values are for another.", "This is the lowest state found from 14 collinear starts. The list's distances and energies, per Ni, are from rougher runs with fewer k-points, on the structure relaxed from parallel spins. With the two compared states relaxed and with the full k-points, the best other state lies 1.1 meV per Ni higher. The list leaves out further states, from +9.4 up."]}}